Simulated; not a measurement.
{"formula": "CsDyCdTe3", "space_group": "Cmcm", "property": "orbital make-up of the electronic states", "method": {"name": "r²SCAN+rVV10, with Löwdin's projections of the states", "program": "our DFT code", "known_error": "In our tests on 61 crystals, our DFT code and VASP agreed within 0.05 eV on a centre and 1 point on a share nine times in ten, but another choice of orbitals often changes a share by 10 to 60% of itself, and typically moves a centre by 0.1 eV, or by 0.3 for an early metal's d and 0.7 for a metal's p."}, "notes": ["Our DFT code projects the states on free atoms' orbitals, made orthogonal by Löwdin's method, and our own script averages over energy, so counts and shares are approximate.", "A shell's centre is the mean energy of the middle 80% of its filled states, over all its element's atoms, and its marks are the means around their 10% and 90% points. Its count includes its share of the bonds, so a formally empty shell has one too.", "In our tests against measurement (in arXiv:1505.05245 and arXiv:2007.11150), r²SCAN put the d states of Zn and Cd 1.6 to 3.2 eV too high.", "Energies are from the valence-band top, and states are counted down to −17 eV. A shell may have gaps between its marks, so its centre is a mean and needn't be a level. Weight in a distant band can pull a mark far out, and the centre too.", "The shares of the highest filled and the lowest empty state are means over any states that are degenerate with them. Those within 0.3 eV can differ, since a flatter band nearby can outweigh that state.", "The rest of the states lies in shells that aren't named, such as most elements' outer s, or in no orbital, as between the atoms. Most metals' empty p shells aren't projected on, so their neighbours' counts and shares take in part of that weight.", "The empty d shell of Cs isn't projected on, so the other atoms' shares take in part of that weight.", "The d shell of Dy is wide enough to take in part of the neighbours' states, so its weight in the filled states can be too high.", "These states are calculated without spin–orbit coupling, which would split Cs 5p and Te 5p.", "The remaining notes are on the crystal's structure and ground state.", "Dy is calculated as trivalent, with its 4f electrons held in the core, so their moment and levels are left out. Its PAW file is pslibrary's, regenerated with an added f projector that was set by agreement with VASP.", "The gap in r²SCAN+rVV10 is typically 20 to 30% too narrow, by our tests.", "With spin–orbit coupling a gap in r²SCAN+rVV10 is usually too narrow, so it needn't be nearer the real one than the gap without.", "The ground state's values with spin–orbit coupling are our DFT code's without it, plus the changes that VASP finds in r²SCAN, since our DFT code can't add it with our PAW files that hold 4f electrons in the core."], "caution": "The crystal's structure or ground state is in some doubt; see the notes after the results.", "values": {"filled_shells": {"Cs 5p": {"electrons_per_atom": 6.0, "centre_eV": -8.54, "lower_mark_eV": -8.8, "upper_mark_eV": -8.3}, "Dy 5d": {"electrons_per_atom": 1.9, "centre_eV": null, "lower_mark_eV": null, "upper_mark_eV": -1.2}, "Cd 4d": {"electrons_per_atom": 10.0, "centre_eV": -8.56, "lower_mark_eV": -9.1, "upper_mark_eV": -8.3}, "Te 5s": {"electrons_per_atom": 1.8, "centre_eV": -10.5, "lower_mark_eV": -11.2, "upper_mark_eV": -7.8}, "Te 5p": {"electrons_per_atom": 4.9, "centre_eV": -1.83, "lower_mark_eV": -3.6, "upper_mark_eV": -0.7}}, "shares_within_0.3_eV_of_the_valence_band_top_percent": {"Te 5p": 94, "Dy 5d": 2, "Cd 4d": 1, "the rest": 2}, "shares_within_0.3_eV_of_the_conduction_band_bottom_percent": {"Dy 5d": 71, "Te 5p": 8, "Te 5s": 1, "the rest": 21}, "shares_of_the_highest_filled_state_percent": {"Te 5p": 97, "Cd 4d": 1, "the rest": 1}, "shares_of_the_lowest_empty_state_percent": {"Dy 5d": 69, "Te 5p": 5, "Te 5s": 1, "the rest": 25}}, "structure": {"cell": {"a": 4.488, "b": 16.724, "c": 11.759}, "sites": [["Cs", "4c", 0, 0.2514, 0.25], ["Dy", "4a", 0, 0, 0], ["Cd", "4c", 0, 0.5412, 0.25], ["Te", "4c", 0, 0.9358, 0.25], ["Te", "8f", 0, 0.3753, 0.545]], "relaxed_in": "r²SCAN+rVV10", "starting_structure": "a calculated one from the Materials Project"}, "ground_state": {"method": "r²SCAN+rVV10", "program": "our DFT code", "energy_above_hull_meV_per_atom": 0, "magnetic_order_without_4f_moments": "none"}, "notes_on_the_results": {"notes": ["Part of Dy 5d lies far down, among the s bands, which pull its lower mark down to −9.1 eV, and can pull its centre too, which comes out at −2.65 eV, so neither is given as a value.", "The highest energy at which Cs 5p holds most of the states is −8.81 eV, with no empty range between that and the next filled states.", "The remaining notes are on the crystal's structure and ground state.", "The ground state's band edges weren't searched for again with spin–orbit coupling, so its gap with that may be too wide."]}, "run_times": {"this_property": ["Our DFT code, r²SCAN+rVV10 single point with density of states (12 atoms, 108 k-points, 845-point k-mesh for the density of states): 56 s on 16 vCPUs (AMD EPYC)."]}}